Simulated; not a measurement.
{"formula": "CuAl2Si2O7F2", "space_group": "Pnma", "property": "band gap", "method": {"name": "HSE06, without phonons or spin–orbit coupling", "program": "dft", "known_error": "In our tests on nine magnetic oxides of copper, HSE06's gap was always wider than the measured one, by 1.4 eV on average."}, "notes": ["HSE06's band edges were sought on its k-mesh, at points where the ground state's bands lie at or near their edges, and where its own levels pointed to a narrower gap. So a place that symmetry doesn't fix is usually taken from those bands, and is only rough.", "Excitations within a partly filled d shell can absorb light far below this gap.", "Coordinates of k are in the reciprocal axes of the conventional cell.", "The remaining notes are on the crystal's structure and ground state.", "r²SCAN can choose the wrong magnetic order, or give one to a crystal that really has none."], "structure": {"cell": {"a": 8.866, "b": 14.056, "c": 4.757}, "sites": [["Cu", "4c", 0.1449, 0.25, 0.1381], ["Al", "8d", 0.1312, 0.0498, 0.0957], ["Si", "8d", 0.0616, 0.6464, 0.4044], ["O", "4c", 0.4753, 0.25, 0.7564], ["O", "8d", 0.0134, 0.5582, 0.2001], ["O", "8d", 0.0343, 0.1438, 0.3043], ["O", "8d", 0.2425, 0.6464, 0.4666], ["F", "8d", 0.2463, 0.5316, 0.8952]], "relaxed_in": "r²SCAN", "starting_structure": "a calculated one from the Materials Project"}, "values": {"band_gap_eV": 4.65, "gap_type": "indirect", "valence_top_at": "zone-boundary point k = (0.5, 0.5, 0.5)", "conduction_bottom_at": "zone-boundary point k = (0.5, 0, 0)", "least_direct_gap_eV": 4.68, "least_direct_gap_at": "near k = (0.5, 0, 0.39)", "sizes_of_the_largest_moments_within_atomic_spheres_μB": {"Cu": 0.77}}, "ground_state": {"method": "r²SCAN", "program": "dft", "energy_above_hull_meV_per_atom": 7, "band_gap_eV": 2.14, "magnetic_order": "antiferromagnetic"}, "run_times": {"this_property": ["HSE06 single point with band energies (56 atoms, 18 k-points, bands at 9 k-points, spin-polarised): 3.1 min on 32 vCPUs (AMD EPYC)."]}}